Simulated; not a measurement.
{"formula": "AgCuGeF6", "space_group": "P-31c", "property": "band gap", "method": {"name": "HSE06, without phonons or spin–orbit coupling, but for the values that name the coupling", "program": "dft", "known_error": "In our tests on 80 compounds of Cu or Ag, HSE06 missed the measured gap by 0.35 eV on average, and was usually too narrow."}, "notes": ["The change that spin–orbit coupling makes to the gap is from HSE06 made self-consistent with it.", "The remaining notes are on the crystal's structure and ground state.", "r²SCAN puts Cu's and Ag's filled d levels too high, so such a compound's gap is typically 1 to 2 eV too narrow, and can close."], "structure": {"cell": {"a": 5.477, "c": 9.593}, "sites": [["Ag", "2b", 0, 0, 0], ["Cu", "2c", "1/3", "2/3", 0.25], ["Ge", "2d", "2/3", "1/3", 0.25], ["F", "12i", 0.0566, 0.3994, 0.6431]], "relaxed_in": "r²SCAN", "starting_structure": "a calculated one from the Alexandria database"}, "values": {"band_gap_eV": 1.9, "gap_type": "direct", "valence_top_at": "Γ", "conduction_bottom_at": "Γ", "least_direct_gap_eV": 1.9, "band_gap_with_spin_orbit_eV": 1.84, "least_direct_gap_with_spin_orbit_eV": 1.84}, "ground_state": {"method": "r²SCAN", "program": "dft", "energy_above_hull_meV_per_atom": 99, "band_gap_eV": 0.0, "magnetic_order": "none"}, "notes_on_the_results": {"notes": ["The structure was relaxed as a metal's, since r²SCAN leaves it no gap."]}, "run_times": {"this_property": ["HSE06 single point with band energies (18 atoms, 75 k-points, bands at 3 k-points): 52 s on 16 vCPUs (AMD EPYC).", "r²SCAN+SOC single point with band energies (18 atoms, 144 k-points, with a search for the band edges over many further k-points): 21 s on 16 vCPUs (AMD EPYC).", "HSE06+SOC single point (18 atoms, 75 k-points): 2.5 min on 32 vCPUs (AMD EPYC).", "Together these used 1.7 vCPU-hours."]}}